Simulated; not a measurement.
{"formula": "YMnGeO5", "space_group": "P-1", "property": "lattice thermal conductivity", "of": {"temperature_K": 600}, "method": {"name": "the phonons' Boltzmann equation with three-phonon, four-phonon and isotope scattering but none by spins, and wave-like tunnelling between branches, on forces from r²SCAN+U", "program": "The DFT code, phono3py 4.13 and FourPhonon 1.3, with our own scripts for the force constants", "known_error": "In our test of r²SCAN near 300 K on 7 crystals with such strongly damped phonons, it was typically a factor of 1.4 from the measured value, and mostly too low. None of those was a metal or a magnet, or held hydrogen."}, "notes": ["The crystal is taken as perfectly ordered, and any mixing of its elements on one kind of site, as in a solid solution, would usually lower the conductivity, and greatly if their masses differ widely.", "The conductivity is a mean over directions, for the perfect lattice as it is at 0 K, whether or not that survives to this temperature.", "The force constants were fitted to the forces in 70 randomly displaced supercells, with Born charges found by perturbation theory with PBEsol+U, on the crystal as relaxed in that, with a U of 3.9 eV on Mn.", "The forces are those of the antiferromagnetic state that was calculated, at 0 K. Heat that the spins carry is left out, and so is their scattering of phonons. That scattering would lower the lattice's part, above all where the spins are disordered. In our test at 300 K, MnF₂, MnO and MnTe, and NiO and Fe₂O₃ with a U, came out at 0.7 to 1.4 times their measured conductivities, but Cr₂O₃ at 3.4 times.", "The strongest bonds set the cubic forces' share, which says little of a loosely held atom.", "The carriers' medians are weighted by the heat that each mode carries, and that of the free path needn't be the product of the other two. These medians follow whichever modes still carry the heat, so more scattering can raise them.", "Branches are counted from the lowest at each wavevector.", "The phonons' mesh has 441 wavevectors, and a listed mode's share of the heat is that of all its equivalent wavevectors together. The modes nearest Γ also stand for the longer waves that the mesh misses, so their shares, and those of the lowest frequencies, depend on the mesh. The four-phonon rates are sampled at random, so the lifetime and share of a mode that is scattered mostly that way can be far off.", "Tunnelling between branches is in the conductivity, and is left out of the shares of the heat and of the medians.", "An element's sites are numbered in the order in which the structure lists them.", "The heat capacity and the diffusivity too are the vibrations' alone.", "Wavevectors q are in the reciprocal axes of the conventional cell.", "The remaining notes are on the crystal's structure and ground state.", "In our tests on oxides, the gap in r²SCAN with a U missed measured ones by 0.5 eV on average, and was about as often too wide as too narrow.", "r²SCAN+U can choose the wrong magnetic order, or give one to a crystal that really has none."], "caution": "Some of these results are doubtful; see the notes after them.", "structure": {"cell": {"a": 5.502, "b": 5.709, "c": 6.867, "alpha": 107.1, "beta": 98.29, "gamma": 108.1}, "sites": [["Y", "2i", 0.3531, 0.6999, 0.2247], ["Mn", "1a", 0, 0, 0], ["Mn", "1b", 0, 0, 0.5], ["Ge", "2i", 0.3068, 0.6609, 0.7383], ["O", "2i", 0.0368, 0.6534, 0.8512], ["O", "2i", 0.0867, 0.9225, 0.2401], ["O", "2i", 0.2892, 0.3457, 0.5925], ["O", "2i", 0.3269, 0.8603, 0.5877], ["O", "2i", 0.4271, 0.2507, 0.0419]], "relaxed_in": "r²SCAN+U (U = 1.7 eV on Mn)", "starting_structure": "a calculated one from the Open Quantum Materials Database"}, "values": {"conductivity_W_per_m_K": 2.2, "conductivity_by_axis_W_per_m_K": {"a": 2.0, "b": 2.4, "c": 2.2}, "principal_conductivities_W_per_m_K": [1.9, 2.2, 2.4], "isotopically_pure_conductivity_W_per_m_K": 2.2, "conductivity_in_100_nm_grains_W_per_m_K": 2.0, "conductivity_by_axis_within_one_100_nm_grain_W_per_m_K": {"a": 1.8, "b": 2.2, "c": 2.0}, "frequency_below_which_heat_is_carried_in_100_nm_grains_cm-1": {"50%": 86, "90%": 407}, "percent_of_heat_by_the_lowest_three_branches_in_100_nm_grains": 56, "lattice_thermal_diffusivity_mm2_per_s": 0.67, "isochoric_heat_capacity_MJ_per_m3_K": 3.22, "heat_carriers": {"median_free_path_nm": 5.1, "median_speed_km_per_s": 2.9, "median_lifetime_ps": 1.7, "percent_of_heat_capacity_that_carries_half_the_heat": 0.96}, "frequency_below_which_heat_is_carried_cm-1": {"50%": 71, "90%": 371}, "percent_of_heat_by_frequency_cm-1": {"0 to 100": 61, "100 to 200": 17, "200 to 300": 8, "300 to 400": 5, "400 to 500": 3, "500 to 600": 2, "over 600": 4}, "percent_of_heat_by_branch": {"1": 16, "2": 31, "3": 14, "4": 3, "5": 2, "6": 2, "7 to 48": 31}, "modes_that_carry_the_most_heat": [{"branch": 2, "at": "q = (0, 0, 1/7)", "equivalent_wavevectors": 2, "frequency_cm-1": 27, "speed_km_per_s": 3.9, "lifetime_ps": 21, "percent_of_heat": 3.6}, {"branch": 3, "at": "q = (0, 0, 1/7)", "equivalent_wavevectors": 2, "frequency_cm-1": 51, "speed_km_per_s": 6.4, "lifetime_ps": 6.7, "percent_of_heat": 3.0}, {"branch": 2, "at": "q = (1/9, −1/7, 0)", "equivalent_wavevectors": 2, "frequency_cm-1": 34, "speed_km_per_s": 3.5, "lifetime_ps": 16, "percent_of_heat": 2.7}, {"branch": 3, "at": "q = (0, 1/7, −1/7)", "equivalent_wavevectors": 2, "frequency_cm-1": 66, "speed_km_per_s": 6.4, "lifetime_ps": 3.9, "percent_of_heat": 2.0}, {"branch": 3, "at": "q = (0, 1/7, 0)", "equivalent_wavevectors": 2, "frequency_cm-1": 64, "speed_km_per_s": 6.3, "lifetime_ps": 3.8, "percent_of_heat": 2.0}, {"branch": 2, "at": "q = (1/9, 0, 0)", "equivalent_wavevectors": 2, "frequency_cm-1": 27, "speed_km_per_s": 3.8, "lifetime_ps": 12, "percent_of_heat": 1.9}, {"branch": 2, "at": "q = (1/9, 0, −1/7)", "equivalent_wavevectors": 2, "frequency_cm-1": 34, "speed_km_per_s": 3.8, "lifetime_ps": 12, "percent_of_heat": 1.8}, {"branch": 2, "at": "q = (0, 1/7, −1/7)", "equivalent_wavevectors": 2, "frequency_cm-1": 39, "speed_km_per_s": 3.9, "lifetime_ps": 9.0, "percent_of_heat": 1.8}], "heat_capacity_weighted_anharmonic_linewidth_percent_of_frequency": 4.9, "cubic_forces_at_classical_thermal_displacements_percent_of_harmonic": 20, "four_phonon_percent_of_heat_carrying_phonons_scattering": 21, "tunnelling_percent_of_conductivity": 31}, "ground_state": {"method": "r²SCAN+U", "program": "dft", "energy_above_hull_meV_per_atom": 18, "magnetic_order": "antiferromagnetic"}, "notes_on_the_results": {"notes": ["The direction of the lowest principal value lies 14° from the normal to b and c.", "The conductivity would be 22% higher without four-phonon scattering, and unchanged in the relaxation-time approximation.", "Our own correction for the longest sound waves, which phono3py's mesh samples poorly, gives 10% of the conductivity.", "The grains' walls are taken to scatter every phonon. The conductivity in grains includes 0.68 W/(m K) of tunnelling, which was calculated again with the walls' scattering added to the modes' widths. The values by axis within one grain include tunnelling.", "Tunnelling isn't calculated again for the mean values without four-phonon scattering and with one isotope of each element, but is held at 0.68 W/(m K).", "By the fitted force constants, the lowest optical mode at Γ is 90 cm⁻¹, with 51% of its kinetic energy on Y, 31% on O (15% on O1) and 18% on Ge; and the lowest mode of the waves that double the cell, at q = (0, 0, 1/2), is 52 cm⁻¹, with 38% of its kinetic energy on Y, 31% on O (13% on O1) and 23% on Ge. A mode can be low because its atoms are heavy, so these shares needn't show which atom is held most loosely.", "At 600 K its phonons are strongly damped. Heat then also shifts their frequencies, which is left out, and can change the value by a third or more.", "A separate calculation of its harmonic spectrum, by frozen waves, found no imaginary mode at its own wavevectors."]}, "run_times": {"this_property": ["Drawing of randomly displaced supercells: 3 s on 4 vCPUs (Intel Xeon).", "r²SCAN+U single point, 74 runs (spin-polarised): from 30 s (96 atoms, 2×2×2 k-mesh) to 5.0 min (160 atoms, 2×2×2 k-mesh) on 16 vCPUs, summing to 2.4 h.", "PBEsol+U single point, 3 runs (32 atoms, spin-polarised): from 5 s (24 k-points) to 18 s (120 k-points) on 16 vCPUs (AMD EPYC), summing to 29 s.", "PBEsol+U search for the lowest filling of the orbitals (32 atoms, 8 k-points, spin-polarised, light settings): 19 s on 4 vCPUs (Intel Xeon).", "PBEsol+U relaxation (32 atoms, 24 k-points, spin-polarised, 7 steps): 40 s on 16 vCPUs (Intel Xeon).", "PBEsol+U single point with band energies, 2 runs (32 atoms, 120 k-points, spin-polarised): 28 s (bands at 77 k-points) and 41 s (bands at 30 k-points) on 16 vCPUs.", "PBEsol+U DFPT permittivity and Born charges with their ground state (32 atoms, 80 k-points, further k-points of its own for the field's response, spin-polarised): 3.1 min on 16 vCPUs (Intel Xeon).", "phono3py and FourPhonon, phonon Boltzmann transport with three-phonon scattering and randomly sampled four-phonon processes, after a fit of force constants to given forces (16 atoms, 441 three-phonon q-points): 10 min on 16 vCPUs (AMD EPYC).", "Together these used 43 vCPU-hours."]}}